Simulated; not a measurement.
{"material": "amorphous SiO₂/largely crystalline HfO₂ with an oxide layer of Ta, at 10.9×10¹⁴ cations/cm²", "family": "thinner and thicker dipole layers between amorphous silica and largely crystalline hafnia", "design": {"dopant": "Ta", "codopant": null, "share": 50, "cations": 12}, "added_cations_1e14_per_cm2": {"Ta": 10.88}, "method": "Learned potentials made this structure. NEP89 quenched the two films, and PET-MAD relaxed them, and then, with every mass set to 25 u, melted the middle of the stack at 5000 K, held it at 3200 K for 4.5 ps, cooled it to 1400 K in 9 ps and then to 100 K, and relaxed it. r²SCAN at 500 eV (PAW, Γ point, dipole correction) then relaxed it for up to 12 steps, towards 0.12 eV/Å. Atoms tagged 0 stayed where the potentials put them, and those tagged 2 moved as one body. The undoped stacks' and crystalline oxides' values were calculated beforehand in the DFT code, with the same PAW files. A threshold shift is the vacuum step of a blank, which is the same stack with a layer of HfO₂, less this stack's. The blank's layer has as many cations as this one. What HSE06 adds to the blank is taken from a blank with eight. No cell was tested for whether bonds still join the silica to the hafnia.", "check_against_measurements": "At this dose the method failed its check. With La, Al and Y, mean shifts from the blank were 0.37 V off, where predicting no shift gives 0.29, though the three came out in the measured order. From the stack with no layer, which wasn't the check's zero, they were 0.20 V off. The measured values were interpolated or scaled from other doses, and the other elements and quantities are unchecked at this one. Measured with Ta alone, in other stacks: about +0.1 V from a cap of unknown dose (Sato et al., VLSI Symposium 2008).", "limits": "There is no silicon channel, gate metal or fixed charge, and the layer was put at the interface by hand. The potentials have no explicit long-range electrostatics. PET-MAD's energies favour large dipoles more than r²SCAN's do, so it probably exaggerates differences between layers. The slab's free faces can set its gap. The melt's height is fixed by an assumed volume for each oxide, which the added thickness mostly repeats.", "note": "This is one small glass. Its step scatters from glass to glass by 0.6 to 1.2 V, depending on the layer, so only the mean of many is a prediction. A state's shares are as the DFT code divides it among the atoms, and another division would give other shares.", "zero_of_the_shifts": "The blank only adds HfO₂ to HfO₂, which should shift nothing, yet its vacuum step lies 0.41 ± 0.05 V from that of the stack with no layer, for an unknown cause. So the zero of these shifts is unsure by about that much, and those from the blank were mostly more negative than the measured ones. This layer's mean shift is negative from the blank and positive from the stack with no layer, so the calculation doesn't show which way it moves a threshold.", "threshold_shift_of_all_cells_V": {"mean": -0.365, "standard_error": 0.061, "cells": 128, "mean_from_the_stack_with_no_layer": 0.045}, "r2SCAN": {"vacuum_step_hafnia_less_silica_eV": -1.425, "slab_gap_eV": 3.904, "highest_filled_state_shares": {"O": 0.95, "Si": 0.0, "Hf": 0.05, "Ta": 0.0}, "lowest_empty_state_shares": {"O": 0.34, "Si": 0.0, "Hf": 0.07, "Ta": 0.59}, "threshold_shift_V": -0.124, "largest_force_left_eV_per_angstrom": 0.118, "dopants": {"Ta": {"effective_coordination_number": 5.3, "oxygen_bond_angstrom": 1.957, "share_of_its_oxygens_on_Si": 0.23, "share_of_its_oxygens_on_Hf": 0.45}}, "Si_O_Si_bridges": 43, "oxygens_on_one_Si": 10, "O_O_bonds": 0}, "structure_from_the_learned_potentials": {"cell_angstrom": [10.5, 10.5, 32.0], "elements": "O Si O Si O O O Si O O Si Si O O Si Si O Si O Si O O O O O O Si O O Si Si O Si O O O O O O O O O Si O Si Si Si Si O O O O O O O O Si Si O O O O Si Si O O Si O O O O Si O O Hf O Hf O O O O O O O Hf Hf O Hf O O O O O O O O O O O Hf O Hf O O O Hf Hf O Hf O Hf O O O O Hf O O O O O Hf Hf Hf O Hf O Hf O O O O O Hf Hf O Hf Hf Hf O Hf O Hf O O Ta O O Ta Ta Ta Ta O O O O O O O O O O Ta O Ta O Ta O O O O O O Ta O O O Ta O O O O O Ta O Ta", "tags": "100110101110011100010110001110011100100000011001011110001000101100111110121121111111111222122111222222212111222122212121222111112221211222211122111111111111111111111111111111111111111111", "positions_angstrom": [[5.821, 0.986, 11.607], [8.084, 5.656, 6.898], [2.458, 1.23, 8.094], [0.298, 8.201, 13.742], [4.016, 5.744, 10.115], [4.621, 7.228, 5.803], [2.544, 3.3, 10.114], [8.967, 0.831, 7.482], [4.038, 7.324, 12.816], [6.685, 6.887, 13.642], [3.482, 4.401, 10.927], [7.81, 8.662, 7.099], [7.625, 8.585, 8.732], [8.192, 7.002, 10.699], [2.554, 6.701, 12.417], [7.835, 8.542, 10.331], [8.011, 5.58, 8.526], [2.859, 3.557, 6.065], [8.404, 7.239, 6.571], [8.273, 6.574, 13.828], [5.014, 1.647, 7.54], [0.045, 1.647, 15.01], [8.162, 0.522, 14.83], [6.356, 9.006, 6.467], [0.539, 3.223, 8.262], [4.599, 8.04, 8.266], [5.953, 2.579, 11.276], [9.177, 4.578, 10.695], [2.487, 0.403, 16.975], [5.016, 5.669, 6.217], [3.93, 6.607, 8.692], [6.431, 8.975, 11.096], [1.259, 7.39, 9.542], [2.672, 5.09, 12.176], [9.648, 1.973, 6.533], [4.716, 5.544, 7.795], [9.774, 2.949, 12.734], [10.43, 6.488, 9.25], [6.643, 5.344, 6.133], [5.637, 10.237, 9.056], [2.336, 6.854, 8.45], [2.965, 3.714, 7.676], [6.07, 1.26, 8.687], [7.278, 3.167, 11.948], [5.256, 7.631, 13.886], [10.417, 3.417, 6.744], [4.815, 8.59, 6.737], [0.414, 2.777, 13.879], [9.85, 0.458, 8.776], [9.155, 9.444, 10.72], [5.497, 1.334, 14.938], [0.926, 0.534, 10.866], [1.893, 7.302, 11.046], [3.967, 4.629, 5.47], [7.546, 1.38, 8.04], [0.984, 8.976, 9.342], [5.318, 10.153, 10.781], [3.644, 0.997, 6.952], [3.87, 9.921, 6.522], [9.304, 4.615, 6.513], [4.683, 3.53, 11.611], [1.226, 3.705, 5.761], [8.981, 5.903, 9.783], [8.678, 3.954, 12.111], [8.76, 9.914, 6.694], [3.258, 1.998, 5.705], [10.464, 10.091, 9.955], [5.676, 9.19, 14.034], [6.04, 2.531, 9.673], [8.492, 5.141, 13.161], [1.656, 2.076, 13.032], [2.073, 2.758, 8.628], [1.37, 2.399, 22.777], [3.243, 9.031, 24.708], [6.818, 6.192, 22.395], [4.925, 10.366, 22.679], [1.49, 7.917, 24.994], [9.083, 8.117, 18.693], [10.07, 9.747, 21.134], [0.216, 4.731, 20.369], [8.301, 0.288, 19.508], [6.165, 1.944, 20.689], [5.032, 2.435, 22.904], [3.432, 7.673, 21.016], [3.274, 0.95, 22.42], [3.17, 6.256, 22.41], [5.57, 9.969, 19.33], [10.241, 0.004, 26.097], [8.49, 4.102, 26.523], [4.988, 4.101, 26.53], [3.38, 10.114, 20.655], [8.492, 1.296, 26.472], [1.493, 9.356, 26.52], [6.717, 4.757, 20.831], [3.247, 2.376, 21.05], [1.395, 4.96, 22.583], [10.24, 9.032, 24.707], [8.489, 9.354, 26.523], [4.99, 6.544, 26.473], [3.242, 5.251, 26.099], [10.238, 1.254, 24.512], [3.243, 0.001, 26.099], [1.488, 6.546, 26.466], [8.47, 5.046, 22.853], [1.486, 1.297, 26.469], [10.373, 0.934, 22.407], [10.062, 6.022, 22.417], [7.11, 9.811, 21.669], [6.741, 0.002, 26.099], [3.243, 3.782, 24.708], [8.489, 2.666, 24.997], [8.545, 1.792, 22.741], [6.737, 3.783, 24.709], [3.242, 1.255, 24.517], [4.991, 9.353, 26.526], [4.923, 3.694, 21.209], [6.735, 6.505, 24.517], [3.53, 8.194, 18.105], [6.738, 9.033, 24.707], [1.398, 7.572, 22.699], [10.24, 6.504, 24.512], [8.489, 7.917, 24.996], [6.739, 5.251, 26.101], [1.696, 8.848, 20.991], [0.0, 6.863, 17.07], [8.386, 8.551, 20.692], [8.525, 7.686, 22.76], [3.552, 10.19, 18.498], [1.493, 4.104, 26.522], [3.242, 6.505, 24.515], [4.994, 1.296, 26.475], [4.972, 5.16, 22.611], [8.492, 6.543, 26.467], [6.896, 4.836, 18.876], [5.143, 8.907, 21.252], [10.242, 3.78, 24.708], [4.99, 7.915, 24.998], [1.492, 2.666, 24.995], [10.242, 5.252, 26.096], [3.13, 4.813, 20.909], [6.67, 1.074, 22.444], [1.618, 10.298, 22.559], [4.99, 2.665, 24.999], [6.739, 1.257, 24.515], [0.484, 4.686, 17.736], [3.709, 0.956, 15.645], [8.755, 6.376, 15.392], [9.185, 6.624, 20.636], [2.145, 0.313, 12.358], [9.109, 1.467, 16.233], [4.311, 6.821, 17.145], [10.299, 6.212, 18.991], [8.623, 5.389, 18.064], [3.342, 5.257, 17.308], [0.231, 1.839, 20.596], [7.242, 0.819, 17.089], [7.52, 8.686, 16.174], [3.068, 0.19, 14.064], [4.83, 10.066, 16.577], [9.345, 7.653, 13.196], [2.076, 3.174, 19.038], [1.07, 7.343, 19.74], [10.21, 0.579, 19.143], [3.374, 2.783, 16.133], [6.486, 10.278, 15.413], [4.618, 7.145, 15.321], [9.285, 8.39, 16.734], [1.353, 10.083, 19.206], [0.44, 4.164, 14.809], [5.902, 6.356, 17.891], [4.893, 4.089, 19.087], [10.071, 1.964, 17.949], [4.559, 1.632, 18.315], [3.51, 3.38, 17.971], [10.49, 8.689, 15.234], [6.591, 7.485, 20.727], [1.468, 7.053, 13.59], [6.552, 1.153, 18.881], [3.72, 10.141, 11.285], [8.745, 3.347, 16.128], [9.73, 10.21, 17.208], [5.106, 7.653, 22.912], [7.144, 2.926, 18.5], [1.588, 3.6, 21.078], [0.96, 9.468, 12.912], [9.874, 4.903, 16.294]]}, "structure_after_r2SCAN": {"cell_angstrom": [10.5, 10.5, 32.0], "elements": "O Si O Si O O O Si O O Si Si O O Si Si O Si O Si O O O O O O Si O O Si Si O Si O O O O O O O O O Si O Si Si Si Si O O O O O O O O Si Si O O O O Si Si O O Si O O O O Si O O Hf O Hf O O O O O O O Hf Hf O Hf O O O O O O O O O O O Hf O Hf O O O Hf Hf O Hf O Hf O O O O Hf O O O O O Hf Hf Hf O Hf O Hf O O O O O Hf Hf O Hf Hf Hf O Hf O Hf O O Ta O O Ta Ta Ta Ta O O O O O O O O O O Ta O Ta O Ta O O O O O O Ta O O O Ta O O O O O Ta O Ta", "tags": "100110101110011100010110001110011100100000011001011110001000101100111110121121111111111222122111222222212111222122212121222111112221211222211122111111111111111111111111111111111111111111", "positions_angstrom": [[5.778, 0.93, 11.588], [8.084, 5.656, 6.898], [2.458, 1.23, 8.094], [0.395, 8.023, 13.63], [4.026, 5.704, 10.095], [4.621, 7.228, 5.803], [2.608, 3.228, 10.102], [8.967, 0.831, 7.482], [4.147, 7.137, 12.65], [6.81, 6.618, 13.444], [3.544, 4.334, 10.898], [7.81, 8.662, 7.099], [7.625, 8.585, 8.732], [8.202, 6.958, 10.691], [2.627, 6.576, 12.337], [7.853, 8.501, 10.323], [8.011, 5.58, 8.526], [2.859, 3.557, 6.065], [8.404, 7.239, 6.571], [8.392, 6.355, 13.706], [5.014, 1.647, 7.54], [0.178, 1.378, 14.769], [8.337, 0.19, 14.602], [6.356, 9.006, 6.467], [0.539, 3.223, 8.262], [4.599, 8.04, 8.266], [5.991, 2.518, 11.277], [9.212, 4.509, 10.621], [2.65, 0.094, 16.809], [5.016, 5.669, 6.217], [3.93, 6.607, 8.692], [6.45, 8.928, 11.07], [1.259, 7.387, 9.535], [2.672, 4.968, 12.119], [9.648, 1.973, 6.533], [4.716, 5.544, 7.795], [9.94, 2.746, 12.515], [10.43, 6.488, 9.25], [6.643, 5.344, 6.133], [5.637, 10.237, 9.056], [2.336, 6.854, 8.45], [2.965, 3.714, 7.676], [6.07, 1.26, 8.687], [7.384, 3.004, 11.898], [5.378, 7.358, 13.714], [10.417, 3.417, 6.744], [4.815, 8.59, 6.737], [0.552, 2.552, 13.69], [9.85, 0.458, 8.776], [9.157, 9.412, 10.714], [5.645, 1.031, 14.742], [0.909, 0.515, 10.857], [1.92, 7.24, 11.017], [3.967, 4.629, 5.47], [7.546, 1.38, 8.04], [0.984, 8.976, 9.342], [5.34, 10.091, 10.741], [3.644, 0.997, 6.952], [3.87, 9.921, 6.522], [9.304, 4.615, 6.513], [4.768, 3.526, 11.62], [1.226, 3.705, 5.761], [8.997, 5.872, 9.774], [8.8, 3.771, 12.008], [8.76, 9.914, 6.694], [3.258, 1.998, 5.705], [10.45, 10.078, 9.951], [5.802, 8.907, 13.859], [6.035, 2.519, 9.675], [8.672, 4.887, 13.143], [1.864, 1.923, 12.919], [2.073, 2.758, 8.628], [1.576, 1.888, 22.552], [3.43, 8.498, 24.468], [7.004, 5.676, 22.166], [5.116, 9.864, 22.432], [1.677, 7.384, 24.754], [9.216, 7.732, 18.518], [10.227, 9.283, 20.914], [0.401, 4.268, 20.151], [8.475, -0.018, 19.3], [6.349, 1.497, 20.474], [5.207, 1.92, 22.664], [3.607, 7.198, 20.784], [3.463, 0.453, 22.176], [3.357, 5.772, 22.171], [5.759, 9.577, 19.102], [10.428, -0.529, 25.856], [8.677, 3.569, 26.283], [5.176, 3.568, 26.29], [3.57, 9.642, 20.418], [8.679, 0.763, 26.232], [1.68, 8.823, 26.28], [6.898, 4.25, 20.634], [3.426, 1.888, 20.806], [1.579, 4.436, 22.374], [10.427, 8.499, 24.467], [8.676, 8.821, 26.282], [5.177, 6.011, 26.233], [3.429, 4.718, 25.859], [10.425, 0.721, 24.272], [3.43, -0.532, 25.859], [1.675, 6.013, 26.225], [8.664, 4.534, 22.616], [1.674, 0.764, 26.229], [10.557, 0.452, 22.16], [10.256, 5.498, 22.18], [7.296, 9.318, 21.428], [6.928, -0.531, 25.859], [3.43, 3.249, 24.468], [8.676, 2.133, 24.757], [8.729, 1.296, 22.517], [6.924, 3.25, 24.469], [3.429, 0.722, 24.277], [5.178, 8.82, 26.286], [5.095, 3.213, 20.995], [6.922, 5.972, 24.277], [3.706, 7.824, 17.908], [6.925, 8.5, 24.467], [1.575, 7.059, 22.45], [10.427, 5.971, 24.272], [8.676, 7.384, 24.756], [6.926, 4.718, 25.861], [1.879, 8.385, 20.748], [0.158, 6.474, 16.884], [8.58, 8.045, 20.519], [8.713, 7.17, 22.525], [3.745, 9.808, 18.275], [1.68, 3.571, 26.282], [3.429, 5.972, 24.275], [5.181, 0.762, 26.235], [5.155, 4.653, 22.404], [8.679, 6.01, 26.226], [7.043, 4.458, 18.69], [5.328, 8.419, 21.004], [10.429, 3.247, 24.467], [5.178, 7.382, 24.758], [1.679, 2.133, 24.755], [10.429, 4.719, 25.856], [3.312, 4.337, 20.7], [6.86, 0.58, 22.204], [1.8, 9.806, 22.314], [5.177, 2.132, 24.759], [6.926, 0.724, 24.275], [0.611, 4.257, 17.499], [3.869, 0.636, 15.466], [8.863, 6.182, 15.284], [9.322, 6.098, 20.401], [2.2, 0.136, 12.246], [9.278, 1.139, 16.036], [4.45, 6.438, 16.936], [10.459, 5.739, 18.794], [8.757, 5.028, 17.842], [3.444, 4.9, 17.138], [0.419, 1.407, 20.378], [7.432, 0.51, 16.855], [7.634, 8.391, 16.012], [3.142, -0.115, 13.919], [4.998, 9.744, 16.383], [9.46, 7.432, 13.075], [2.243, 2.761, 18.825], [1.215, 6.88, 19.526], [10.372, 0.165, 18.878], [3.546, 2.466, 15.916], [6.666, 9.991, 15.205], [4.762, 6.794, 15.12], [9.384, 7.992, 16.571], [1.51, 9.647, 19.002], [0.581, 3.921, 14.614], [6.038, 5.944, 17.656], [5.05, 3.717, 18.878], [10.272, 1.599, 17.723], [4.75, 1.272, 18.096], [3.67, 3.024, 17.761], [10.602, 8.446, 15.136], [6.773, 6.979, 20.487], [1.593, 6.914, 13.545], [6.724, 0.779, 18.662], [3.739, 9.997, 11.165], [8.887, 3.006, 15.914], [9.85, 9.845, 17.037], [5.286, 7.146, 22.659], [7.302, 2.57, 18.299], [1.766, 3.105, 20.863], [0.979, 9.298, 12.779], [9.996, 4.593, 16.09]]}, "run_times": ["melt and quench of 2 cells with the learned potential PET-MAD, 64 runs (186 atoms): 2,757 to 5,511 s each on 4 vCPUs (AMD EPYC, Intel Xeon).", "r²SCAN relaxation, 128 runs (186 atoms): 140 to 1,916 s each on 16 vCPUs (AMD EPYC, Intel Xeon).", "HSE06 single point, 4 runs (186 atoms): 699 to 1,373 s each on 16 vCPUs (AMD EPYC, Intel Xeon)."]}